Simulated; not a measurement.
{"reaction": "[Zn(H₂O)₆]²⁺ + Br⁻ ⇌ [ZnBr(H₂O)₅]⁺ + H₂O", "what": "Binding of Br⁻, to give Zn(II) with 1 × bromide, at a net charge of +1", "ligand": {"name": "bromide", "as_a_neutral_molecule": "HBr", "SMILES_without_its_movable_protons,_and_with_its_donors_numbered": "[Br-:1]"}, "about": "An equilibrium in water at 25 °C and infinite dilution, of the sort that decides what wet etches, cleans and polishes dissolve and keep in solution. A complex here has one central atom, and is given in its lowest form found, with whatever number of bound waters that has. Ions and ligands are crossed to fill series, so many of these species would really precipitate, polymerise or react further, or form too slowly to be seen, and none of that is considered.", "series": ["Binding of Br⁻, to give M(II) with 1 × bromide, at a net charge of +1", "Binding of L, with a charge of −1, to give Zn(II) with 1 × L, at a net charge of +1", "Binding of Br⁻, to give Zn(II) with n × bromide, at a net charge of +2 − n"], "method": {"solvent": "There are two models of the water, both inside a continuum. The fuller one gives each solute 12 explicit outer waters, beyond any that are bound to its centre. The other has no outer waters. The continuum has no hydrogen bonds, and hydrates small or highly charged ions too weakly, so without outer waters a reaction that neutralises charge is often too favourable by many powers of ten.", "structures": "The learned potential OrbMol-v2, with a cheap continuum and corrections from DFT, searched the number of bound waters, the donors, the protons' places, the shape and the conformation. The lowest forms were then relaxed in B3LYP-D4 by PySCF, in C-PCM water with SMD's radii, with def2-SVP on H to F, def2-TZVP on heavier atoms (less the main groups' f functions), and diffuse functions on N, chalcogens and halogens. They were ranked by their free energy in ωB97M-V, the main method, less 8 kJ/mol for each bound water, which is our estimate of its gain from outer waters. The lowest was given outer waters, as were any close second and any likely form with one or two more bound waters, which may last only among outer ones. The lowest of those was then taken, by that method and the potential's vibrations, or by DFT's own where those were in doubt. It's used in every method. The model with no outer waters uses the form from which that cluster was begun, which needn't be its own lowest. Except under its clusters, a species is described below as it is with no outer waters.", "outer_waters": "The learned potential searched about 250 arrangements of the outer waters on that form, and B3LYP-D4 relaxed the whole of the likeliest cluster in which the solute keeps its protons and ligands. Its vibrations are from one-sided differences of DFT's forces, less the potential's estimate of their anharmonic error. A solute X has the chemical potential of X(H₂O)₁₂, less that of (H₂O)₁₂ at a twelfth of the liquid's concentration. One minimum so stands for the liquid's many arrangements. Bound waters may come off as it relaxes, which leaves more than 12 outer ones, and those further ones are subtracted at water's own chemical potential. The solute's conformation isn't searched again among the waters, so it may keep an inner hydrogen bond that they would really open. A free ligand, or an ion with only water's ligands, usually has the mean of two or three independent searches. Any CCSD(T) value with outer waters is ωB97M-V's, plus what CCSD(T) changes in the reaction without them, in which each proton is for this counted as H₃O⁺ less H₂O. There is none if a species has another form among the waters.", "free_energies": "All methods share the terms for nuclear motion: a rigid rotor with B3LYP-D4's unscaled harmonic vibrations, from differences of its forces, with Grimme's free-rotor entropy for modes under about 100 cm⁻¹. Small imaginary wavenumbers, which waters' nearly free turns often give, count as real. The terms include the spin's multiplicity and the symmetry number, which for a complex and its clusters is that of its donors on the nearest ideal polyhedron, halved if it's chiral and its ligand isn't. A linear complex has the whole molecule's, if that is larger. Other forms, conformers and orbital degeneracy aren't counted. Solutes are at 1 mol/L, and water is the pure liquid.", "energies": "Final energies are single points by PySCF, in the def2-TZVPD basis with density fitting, in SMD's continuum of water at 25 °C, with SMD18's radii for Br and I and at least 2 Å for each metal. Elements past Kr have def2's scalar-relativistic core potentials, and there is no other relativity, no spin–orbit coupling and no counterpoise correction. The second continuum is C-PCM, with 1.2 times the van der Waals radii (1.32 Å for H, and at least 2.4 Å for metals) and no surface tensions. The values in a vacuum are on the same structures. There most ions with two or more negative charges don't bind their last electrons, which only the basis holds in. CCSD(T) is a composite estimate of its basis limit in a vacuum, with ωB97M-V's solvation energy added: Hartree–Fock in quadruple zeta, MP2's correlation extrapolated from triple and quadruple zeta (both by PySCF), and Psi4's DLPNO-CCSD(T) less its local MP2 in triple zeta, with its normal cut-offs, but for a tight one on pairs and looser ones on triples. The bases are jun-cc-pV(n+d)Z for H, B to F and Al to Cl, cc-pwCVnZ for the d block, and aug-cc-pwCVnZ less its highest diffuse shell for the heavier p block, with core potentials from Cu on. The d block's outer cores and the heavier p block's d shells are correlated, and other cores are frozen. On 14 small reactions of ours, the local approximation was 0.014 eV (0.6% of their mean size) from canonical CCSD(T) on average, and at most 0.04 eV (3%), and bound every complex a little too weakly.", "water": "With outer waters, a water molecule's chemical potential is the step from (H₂O)₁₂ to (H₂O)₁₃, by the means of about 16 searches of each. Without them, it's that of one molecule in the continuum, at 55.34 mol/L.", "properties": "Charges, spins and Wiberg's bond orders are of ωB97M-V's orbitals in SMD, in intrinsic atomic orbitals that are built on the free atoms' Hartree–Fock orbitals. The frontier levels are that calculation's too, where the lowest empty one is often a diffuse state, and the dipole is about the centre of mass.", "tests": "Of 464 species that were searched again with twice the starts, 13 came out over 14 kJ/mol lower with outer waters, which is 2.5 powers of ten in a constant, and 13 as much higher. The largest fall was 25 kJ/mol. Of 925 searches of outer waters on ions that had several, 1 ended over 25 kJ/mol above their middle one, or the lower of two. Such a stray is left out, but wouldn't be noticed in a complex with a ligand, which nearly always has only one. In 189 reactions with no outer waters, ωB97M-V/def2-QZVPPD was 2.9 kJ/mol from the main method on average (4.2% of their free energies' mean size). In 189 reactions with no outer waters, ωB97M-V by Psi4 was 0.9 kJ/mol from the main method on average (1.3% of their free energies' mean size).", "runs": "The runs below include those on rival forms, whose warnings needn't apply to the forms that are used."}, "results": [{"model": "with 12 outer waters", "equation": "[Zn(H₂O)₆]²⁺ + Br⁻ ⇌ [ZnBr(H₂O)₅]⁺ + H₂O", "known_error": "Against 553 binding constants that were measured, or follow from measured constants, ωB97M-V's values with 12 outer waters were 2.5 powers of ten off on average (50% of their mean size), with a mean error of +1.8. The other methods' average misses were: PBE0-D3(BJ) 3.3, r²SCAN-D4 2.9, CCSD(T) 2.5 (on 131). Between like-charged cases that differ only in the ion or the ligand, the 2741 changes were off by 67% of their measured mean size, and 92% of the 1754 of a power of ten or more had the right sign. Within one oxidation state, the 2708 changes were off by 67% of their measured mean size, and 92% of the 1736 of a power of ten or more had the right sign. The check of ωB97M-V, whose marks were 2 powers of ten, 50% and 85%, was missed. For the 270 with a ligand that we class, like this one, as binding by one donor, the mean error was +0.3, with a standard deviation of 1.9. For the 137 with this case's charges, the mean error was +1.3, with a standard deviation of 2.0. For the 45 with this ion, the mean error was +2.7, with a standard deviation of 2.1. For the 9 with this ligand, the mean error was −0.7, with a standard deviation of 1.3.", "scatter": "Independent searches of one solute's outer waters scatter by about 6 kJ/mol, which here is a standard deviation of about 1.3 in the value.", "log₁₀ K of binding": {"ωB97M-V": -0.2, "PBE0-D3(BJ)": 0.6, "r²SCAN-D4": -0.4, "CCSD(T)": 0.5}, "agreement": "The 4 methods differ in sign, and span 1.0. They share the structures and the model of the water, whose errors aren't in that spread."}, {"model": "with no outer waters", "equation": "[Zn(H₂O)₆]²⁺ + Br⁻ ⇌ [ZnBr(H₂O)₅]⁺ + H₂O", "known_error": "Against 553 binding constants that were measured, or follow from measured constants, ωB97M-V's values with no outer waters were 9.3 powers of ten off on average (185% of their mean size), with a mean error of +9.3. The other methods' average misses were: PBE0-D3(BJ) 10.0, r²SCAN-D4 10.1, LC-ωPBE-D3(BJ) 10.4, CCSD(T) 9.1 (on 188). Between like-charged cases that differ only in the ion or the ligand, the 2741 changes were off by 121% of their measured mean size, and 93% of the 1754 of a power of ten or more had the right sign. Within one oxidation state, the 2708 changes were off by 120% of their measured mean size, and 93% of the 1736 of a power of ten or more had the right sign. The check of ωB97M-V, whose marks were 2 powers of ten, 50% and 85%, was missed. For the 270 with a ligand that we class, like this one, as binding by one donor, the mean error was +6.9, with a standard deviation of 5.1. For the 137 with this case's charges, the mean error was +7.7, with a standard deviation of 4.2. For the 45 with this ion, the mean error was +8.0, with a standard deviation of 5.3. For the 9 with this ligand, the mean error was +8.0, with a standard deviation of 1.6.", "log₁₀ K of binding": {"ωB97M-V": 6.0, "PBE0-D3(BJ)": 6.5, "r²SCAN-D4": 6.2, "LC-ωPBE-D3(BJ)": 6.5, "CCSD(T)": 6.7}, "agreement": "The 5 methods agree in sign, and span 0.7, or 12% of ωB97M-V's value. They share the structures and the model of the water, whose errors aren't in that spread.", "in_another_continuum": {"ωB97M-V in C-PCM": 4.7}}], "free_energy's_parts_kJ_per_mol": {"ωB97M-V energy in a vacuum": -790.0, "ωB97M-V SMD solvation": 759.0, "B3LYP-D4 nuclear motion, with spin and symmetry": -3.1, "total with no outer waters": -34.1, "ωB97M-V change to the model with outer waters": 35.4, "total with 12 outer waters": 1.3}, "species": [{"species": "[Zn(H₂O)₆]²⁺", "spin": "singlet", "coordination_number": 6, "shape": "octahedral", "bonds_to_the_centre": [{"donor": "H₂O", "B3LYP-D4_lengths_Å": [2.12, 2.12, 2.121, 2.125, 2.128, 2.128], "ωB97M-V_bond_orders": [0.11, 0.11, 0.11, 0.11, 0.11, 0.11]}], "ωB97M-V_charges_e": {"Zn": 1.58, "H₂O, on average": 0.07}, "most_positive_proton": {"on": "O", "ωB97M-V_charge_e": 0.436, "B3LYP-D4_bond_length_Å": 0.971}, "ωB97M-V_levels_eV": {"highest filled": -12.048, "lowest empty": 0.319}, "ωB97M-V_dipole_D": 6.14, "ωB97M-V_SMD_solvation_energy_kJ_per_mol": -912.2, "CCSD_T1_diagnostic": 0.0096, "B3LYP-D4_zero_point_energy_kJ_per_mol": 382.4, "B3LYP-D4_symmetric_stretch_of_the_bonds_to_the_centre_cm⁻¹": 347, "symmetry_number": 24, "searched": {"relaxations by the learned potential": 264, "constitutions ranked by DFT": 9, "forms that DFT began to relax": 6}, "other_forms": [{"form": "[Zn(H₂O)₅]²⁺", "spin": "singlet", "shape": "trigonal bipyramidal", "donors": {"H₂O": 5}, "free_energy_above_it_with_no_outer_waters_kJ_per_mol": {"ωB97M-V": 15.4, "PBE0-D3(BJ)": 12.4, "r²SCAN-D4": 18.5, "LC-ωPBE-D3(BJ)": 10.0}}], "its_clusters_with_outer_waters": [{"hydrogen_bonds_given_to_the_outer_waters": 12, "hydrogen_bonds_taken_from_them": 5, "ωB97M-V_charge_on_them_e": 0.56, "B3LYP-D4_bonds_to_the_centre_Å": {"H₂O": [2.102, 2.126, 2.15, 2.161, 2.169, 2.171]}, "ωB97M-V_chemical_potential_less_that_with_no_outer_waters_kJ_per_mol": -14.2}, {"hydrogen_bonds_given_to_the_outer_waters": 12, "hydrogen_bonds_taken_from_them": 5, "ωB97M-V_charge_on_them_e": 0.54, "B3LYP-D4_bonds_to_the_centre_Å": {"H₂O": [2.125, 2.137, 2.139, 2.141, 2.162, 2.184]}, "ωB97M-V_chemical_potential_less_that_with_no_outer_waters_kJ_per_mol": -15.3}, {"hydrogen_bonds_given_to_the_outer_waters": 11, "hydrogen_bonds_taken_from_them": 4, "ωB97M-V_charge_on_them_e": 0.56, "B3LYP-D4_bonds_to_the_centre_Å": {"H₂O": [2.119, 2.123, 2.126, 2.138, 2.162, 2.198]}, "ωB97M-V_chemical_potential_less_that_with_no_outer_waters_kJ_per_mol": -17.9}]}, {"species": "Br⁻", "spin": "singlet", "ωB97M-V_most_negative_donor's_charge_e": -1.0, "ωB97M-V_levels_eV": {"highest filled": -8.432, "lowest empty": 1.622}, "ωB97M-V_dipole_D": 0.0, "ωB97M-V_SMD_solvation_energy_kJ_per_mol": -253.0, "CCSD_T1_diagnostic": 0.0053, "B3LYP-D4_zero_point_energy_kJ_per_mol": 0.0, "symmetry_number": 1, "its_clusters_with_outer_waters": [{"hydrogen_bonds_given_to_the_outer_waters": 0, "hydrogen_bonds_taken_from_them": 4, "ωB97M-V_charge_on_them_e": -0.25, "ωB97M-V_chemical_potential_less_that_with_no_outer_waters_kJ_per_mol": -22.8}, {"hydrogen_bonds_given_to_the_outer_waters": 0, "hydrogen_bonds_taken_from_them": 5, "ωB97M-V_charge_on_them_e": -0.27, "ωB97M-V_chemical_potential_less_that_with_no_outer_waters_kJ_per_mol": -19.4}, {"hydrogen_bonds_given_to_the_outer_waters": 0, "hydrogen_bonds_taken_from_them": 4, "ωB97M-V_charge_on_them_e": -0.24, "ωB97M-V_chemical_potential_less_that_with_no_outer_waters_kJ_per_mol": -23.0}]}, {"species": "[ZnBr(H₂O)₅]⁺", "spin": "singlet", "coordination_number": 6, "shape": "octahedral", "opposite_each_other": ["Br and H₂O", "H₂O and H₂O", "H₂O and H₂O"], "bonds_to_the_centre": [{"donor": "Br", "B3LYP-D4_lengths_Å": [2.487], "ωB97M-V_bond_orders": [0.25]}, {"donor": "H₂O", "B3LYP-D4_lengths_Å": [2.157, 2.158, 2.165, 2.178, 2.182], "ωB97M-V_bond_orders": [0.1, 0.1, 0.1, 0.09, 0.1]}], "ωB97M-V_charges_e": {"Zn": 1.52, "Br": -0.81, "H₂O, on average": 0.06}, "most_positive_proton": {"on": "O", "ωB97M-V_charge_e": 0.432, "B3LYP-D4_bond_length_Å": 0.971}, "ωB97M-V_levels_eV": {"highest filled": -9.527, "lowest empty": 0.422}, "ωB97M-V_dipole_D": 16.35, "ωB97M-V_SMD_solvation_energy_kJ_per_mol": -375.4, "CCSD_T1_diagnostic": 0.0093, "B3LYP-D4_zero_point_energy_kJ_per_mol": 321.1, "symmetry_number": 4, "searched": {"relaxations by the learned potential": 132, "constitutions ranked by DFT": 4, "forms that DFT began to relax": 6}, "other_forms": [{"form": "[ZnBr(H₂O)₄]⁺", "spin": "singlet", "shape": "trigonal bipyramidal", "donors": {"Br": 1, "H₂O": 4}, "free_energy_above_it_with_no_outer_waters_kJ_per_mol": {"ωB97M-V": -1.9, "PBE0-D3(BJ)": -5.4, "r²SCAN-D4": 0.1, "LC-ωPBE-D3(BJ)": -7.7}}, {"form": "[ZnBr(H₂O)₃]⁺", "spin": "singlet", "shape": "tetrahedral", "donors": {"Br": 1, "H₂O": 3}, "free_energy_above_it_with_no_outer_waters_kJ_per_mol": {"ωB97M-V": 1.5, "PBE0-D3(BJ)": -5.3, "r²SCAN-D4": 6.6, "LC-ωPBE-D3(BJ)": -10.0}}], "B3LYP-D4_harmonic_wavenumbers_cm⁻¹": "61 64 94 99 102 106 119 122 125 131 141 142 148 159 165 211 238 279 283 316 407 410 419 429 432 521 541 553 557 563 1575 1576 1579 1581 1582 3743 3745 3746 3747 3754 3819 3821 3823 3824 3829", "B3LYP-D4_atoms_Å": "Zn 0.000 0.000 0.000; Br 1.888 1.550 0.469; O -1.385 1.589 -0.565; O 0.979 -1.873 0.438; O -1.748 -1.223 -0.439; O 0.548 -0.299 -2.073; O -0.738 -0.052 2.027; H -0.962 2.462 -0.509; H -2.164 1.649 0.014; H 0.498 -2.423 1.078; H 1.101 -2.437 -0.343; H -2.301 -0.891 -1.165; H -1.532 -2.138 -0.681; H 1.194 0.356 -2.386; H -0.195 -0.244 -2.697; H -0.519 0.740 2.545; H -1.703 -0.145 2.091", "forms_compared_with_outer_waters": {"about": "Each is from its own search, and as DFT left it. Their free energies are by ωB97M-V and the learned potential's vibrations, and are unsure by about 10 kJ/mol. ", "forms": [{"form": "[ZnBr(H₂O)₅]⁺", "spin": "singlet", "shape": "octahedral", "donors": {"Br": 1, "H₂O": 5}, "free_energy_kJ_per_mol": 0}, {"form": "[ZnBr(H₂O)₄]⁺", "spin": "singlet", "shape": "trigonal bipyramidal", "donors": {"Br": 1, "H₂O": 4}, "free_energy_kJ_per_mol": 1}]}, "its_clusters_with_outer_waters": [{"hydrogen_bonds_given_to_the_outer_waters": 10, "hydrogen_bonds_taken_from_them": 7, "ωB97M-V_charge_on_them_e": 0.38, "B3LYP-D4_bonds_to_the_centre_Å": {"Br": [2.629], "H₂O": [2.122, 2.133, 2.168, 2.179, 2.191]}, "ωB97M-V_chemical_potential_less_that_with_no_outer_waters_kJ_per_mol": -11.2}], "the_first_cluster's_B3LYP-D4_atoms_Å": "Zn 0.000 0.000 0.000; Br 1.785 1.611 1.064; O -1.329 1.595 -0.441; O 1.245 -1.718 0.219; O -1.595 -1.302 -0.751; O 0.768 0.081 -2.026; O -0.827 -0.359 1.984; H -1.041 2.487 -0.111; H -2.237 1.473 -0.058; H 1.285 -2.001 1.164; H 0.868 -2.482 -0.274; H -2.102 -0.981 -1.542; H -1.216 -2.176 -1.007; H 1.657 0.517 -2.082; H 0.152 0.636 -2.571; H -0.807 0.415 2.596; H -1.762 -0.671 1.947; O -2.592 3.271 2.493; H -3.056 3.857 3.110; H -1.914 2.796 3.027; O -0.701 4.025 0.577; H -1.355 3.935 1.307; H 0.157 3.797 0.975; O -1.170 1.572 -3.208; H -1.333 1.796 -2.264; H -1.826 0.857 -3.359; O -3.079 -0.411 -2.849; H -3.797 0.170 -2.480; H -3.524 -1.079 -3.391; O -3.754 1.442 0.766; H -3.482 2.070 1.475; H -3.742 0.539 1.149; O 3.225 1.246 -1.935; H 3.326 2.041 -2.483; H 3.081 1.584 -1.028; O -0.103 -3.491 -1.400; H 0.273 -3.217 -2.276; H -0.224 -4.451 -1.423; O -4.897 1.266 -1.730; H -4.893 2.125 -2.180; H -4.536 1.445 -0.831; O -3.323 -1.219 1.347; H -2.845 -1.449 0.514; H -3.783 -2.018 1.644; O -0.511 1.845 3.569; H -0.310 1.718 4.510; H 0.335 2.095 3.150; O 1.033 -2.156 2.922; H 0.652 -3.011 3.172; H 0.261 -1.564 2.763; O 0.978 -2.243 -3.526; H 0.913 -1.386 -3.038; H 0.418 -2.130 -4.309"}], "run_times": ["a search by a learned potential (OrbMol-v2, with a cheap continuum), with single points by B3LYP-D4 in C-PCM water in PySCF, 2 runs (3 to 22 atoms): 18 to 226 s each on 8 vCPUs (AMD EPYC).", "relaxation of the likeliest forms by B3LYP-D4 in C-PCM water, in PySCF, 3 runs (11 to 19 atoms): 92 to 412 s each on 8 vCPUs (AMD EPYC).", "a search by a learned potential (OrbMol-v2, with a cheap continuum), with single points and forces by B3LYP-D4 in C-PCM water in PySCF, 2 runs (17 to 19 atoms): 164 to 187 s each on 8 vCPUs (AMD EPYC).", "relaxation of the likeliest forms by B3LYP-D4 in C-PCM water, in PySCF (3 atoms): 17 s on 4 vCPUs (AMD EPYC).", "vibrations by B3LYP-D4 in C-PCM water, in PySCF, 2 runs (3 to 11 atoms): 5 to 234 s each on 4 vCPUs (AMD EPYC).", "def2-TZVPD single points in PySCF, in four functionals in SMD water, and in ωB97M-V also in C-PCM and a vacuum, 9 runs (1 to 19 atoms): 11 to 327 s each on 4 vCPUs (AMD EPYC).", "vibrations by B3LYP-D4 in C-PCM water, in PySCF, 4 runs (14 to 19 atoms): 155 to 260 s each on 16 vCPUs (AMD EPYC, Intel Xeon).", "a search of outer waters by a learned potential (OrbMol-v2, with a cheap continuum), 8 runs (37 to 55 atoms): 426 to 1,092 s each on 32 vCPUs (AMD EPYC).", "relaxation with outer waters by B3LYP-D4 in C-PCM water, in PySCF, 8 runs (37 to 55 atoms): 309 to 756 s each on 16 vCPUs (AMD EPYC).", "vibrations with outer waters by B3LYP-D4 in C-PCM water, in PySCF, 11 runs (37 to 55 atoms): 790 to 2,674 s each on 32 vCPUs (AMD EPYC, Intel Xeon).", "def2-TZVPD single points in PySCF, in three functionals in SMD water, 5 runs (50 to 55 atoms): 910 to 1,275 s each on 16 vCPUs (AMD EPYC, Intel Xeon).", "single point by B3LYP-D4 in C-PCM water, in PySCF (1 atoms): 13 s on 4 vCPUs (AMD EPYC).", "def2-TZVPD single points in PySCF, in three functionals in SMD water, 3 runs (37 atoms): 606 to 923 s each on 8 vCPUs (AMD EPYC)."]}